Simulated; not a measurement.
{"formula": "WMo2Te4S2", "space_group": "P3m1", "property": "phonon spectrum", "method": {"name": "harmonic phonons by finite displacements in r²SCAN+rVV10", "program": "Our DFT code for the forces and phonopy 4.13 for the interpolation, with our own scripts for the force constants and sums", "known_error": "In our tests of r²SCAN, 11 of 136 crystals with a measured structure had an imaginary mode, and in 7 crystals whose lowest mode was at 20i to 73i cm⁻¹, VASP's lay within 9 cm⁻¹ of it."}, "notes": ["The force constants are from frozen waves at 4 distinct wavevectors, on a superlattice that is at least 6 Å across. The softest waves were calculated again with more k-points.", "The electrons are smeared by 0.15 eV, which weakens any anomaly that comes from the Fermi surface.", "The zone's boundary is listed only where a wave doubles the cell.", "In a metal an imaginary mode can depend on the functional: in our test on a compound without moments, one of about 70i cm⁻¹ in r²SCAN was a real 75 in PBEsol.", "The k-points can move a metal's low modes far: in our tests a denser mesh raised one by half in one metal, and made a large imaginary one real in another.", "The dispersion's lines are in the reciprocal axes of the conventional cell, and run from Γ up to the wave that doubles the primitive cell. A point with * is interpolated, which is least sure for the lowest branches, and can make a real mode imaginary. On a superlattice under 10 Å across, a low mode with * can be off by half or more, as one was in our test of HfVGe.", "A negative frequency is an imaginary one.", "The values leave out spin–orbit coupling."], "caution": "Some of these results are doubtful; see the notes after them.", "values": {"has_imaginary_modes": true, "most_imaginary_frequency_cm-1": -9, "most_imaginary_at": "A", "highest_frequency_cm-1": 406, "optical_frequencies_at_gamma_cm-1": [6, 6, 20, 20, 29, 34, 120, 120, 121, 121, 174, 177, 241, 241, 241, 241, 266, 266, 295, 297, 313, 313, 395, 406], "frequencies_at_zone_boundary_cm-1": {"A": [-9, -9, 12, 12, 16, 20, 20, 20, 37, 120, 120, 121, 121, 174, 177, 241, 241, 241, 241, 266, 266, 295, 297, 313, 313, 395, 405], "M": [85, 87, 96, 100, 116, 118, 122, 123, 138, 139, 151, 160, 163, 179, 179, 242, 242, 250, 251, 270, 270, 279, 291, 302, 318, 324, 387], "L": [85, 87, 96, 100, 116, 119, 120, 123, 138, 139, 151, 160, 163, 179, 179, 242, 242, 250, 251, 270, 270, 279, 291, 302, 318, 324, 387]}, "dispersion_cm-1": {"(ζ, 0, 0)": {"ζ = 0": [0, 0, 0, 6, 6, 21, 21, 29, 34, 120, 120, 121, 121, 174, 177, 241, 241, 241, 241, 266, 266, 295, 297, 313, 313, 395, 406], "ζ = 1/4*": [60, 62, 73, 76, 77, 78, 89, 90, 110, 129, 130, 149, 151, 163, 163, 242, 242, 249, 250, 272, 282, 284, 287, 303, 318, 360, 396], "ζ = 1/2": [85, 87, 96, 100, 116, 118, 122, 123, 138, 139, 151, 160, 163, 179, 179, 242, 242, 250, 251, 270, 270, 279, 291, 302, 318, 324, 387]}, "(ζ, ζ, 0)": {"ζ = 0": [0, 0, 0, 6, 6, 21, 21, 29, 34, 120, 120, 121, 121, 174, 177, 241, 241, 241, 241, 266, 266, 295, 297, 313, 313, 395, 406], "ζ = 1/3*": [90, 91, 123, 124, 126, 127, 128, 150, 151, 151, 153, 159, 160, 164, 164, 240, 241, 253, 253, 267, 267, 291, 293, 298, 309, 310, 384], "ζ = 1/2": [85, 87, 96, 100, 116, 118, 122, 123, 138, 139, 151, 160, 163, 179, 179, 242, 242, 250, 251, 270, 270, 279, 291, 302, 318, 324, 387]}, "(0, 0, ζ)": {"ζ = 0": [0, 0, 0, 6, 6, 21, 21, 29, 34, 120, 120, 121, 121, 174, 177, 241, 241, 241, 241, 266, 266, 295, 297, 313, 313, 395, 406], "ζ = 1/4*": [-7, -7, 9, 10, 10, 20, 20, 25, 36, 120, 120, 121, 121, 174, 177, 241, 241, 241, 241, 266, 266, 295, 297, 313, 313, 395, 405], "ζ = 1/2": [-9, -9, 12, 12, 16, 20, 20, 20, 37, 120, 120, 121, 121, 174, 177, 241, 241, 241, 241, 266, 266, 295, 297, 313, 313, 395, 405]}}, "density_of_states": {"bin_width_cm-1": 25, "percent_of_modes": [0, 2, 4, 12, 12, 10, 14, 1, 0, 9, 11, 11, 7, 1, 1, 4, 0], "percent_imaginary": "<0.1"}, "mean_frequency_cm-1": null, "zero_point_energy_meV_per_atom": null, "vibrational_entropy_J_per_K_mol_atoms": null, "isochoric_heat_capacity_J_per_K_mol_atoms": null}, "structure": {"cell": {"a": 3.396, "c": 21.187}, "sites": [["W", "1a", 0, 0, 0], ["Mo", "1a", 0, 0, 0.3441], ["Mo", "1b", "1/3", "2/3", 0.686], ["Te", "1a", 0, 0, 0.5986], ["Te", "1a", 0, 0, 0.7734], ["Te", "1b", "1/3", "2/3", 0.2567], ["Te", "1b", "1/3", "2/3", 0.4315], ["S", "1b", "1/3", "2/3", 0.0704], ["S", "1b", "1/3", "2/3", 0.9295]], "relaxed_in": "r²SCAN+rVV10", "starting_structure": "a calculated one from the Alexandria database"}, "ground_state": {"method": "r²SCAN+rVV10", "program": "our DFT code", "energy_above_hull_meV_per_atom": 92, "magnetic_order": "none"}, "notes_on_the_results": {"notes": ["There are imaginary modes at 1 of the 4 wavevectors that were calculated. The lowest calculated mode is 9i cm⁻¹ at A. It has 46% of its kinetic energy on Te, 27% on W and 17% on Mo, and moves the atoms mostly perpendicular to c. So the crystal, as calculated, would probably distort at 0 K, unless zero-point motion prevents it. Heat can make such a structure stable, which harmonic phonons can't show.", "The sums over the modes don't count as values, since they need every mode to be real. With every imaginary mode taken as a real one of the same size, the sums over the zone give a mean frequency of 194 cm⁻¹, a zero-point energy of 36.0 meV per atom, and at 298 K an entropy of 31.2 and a heat capacity of 22.9 J/(K·mol of atoms). The lowest gap in the spectrum runs from 179 to 240 cm⁻¹.", "It's calculated as a metal, without LO–TO splitting, so if the real crystal has a gap, the top of each band of modes may be too low.", "The remaining notes are on the crystal's structure and ground state.", "The ground state's bands, in r²SCAN+rVV10, touch or overlap only slightly, and that functional can close a real gap."]}, "run_times": {"this_property": ["Our DFT code, r²SCAN+rVV10 single point (9 atoms, 384 k-points): 33 s on 4 vCPUs (Intel Xeon).", "Our DFT code, r²SCAN+rVV10 single point, 73 runs: from 12 s (9 atoms, 384 k-points) to 2.5 min (18 atoms, 324 k-points) on 16 vCPUs, summing to 71 min.", "phonopy, phonon spectrum and thermal properties from given force constants (9 atoms): 3 s on 4 vCPUs (Intel Xeon).", "phonopy, phonon density of states from given force constants (9 atoms): 2 s on 4 vCPUs (Intel Xeon).", "phonopy, phonon dispersion from given force constants (9 atoms): 3 s on 4 vCPUs (Intel Xeon).", "Together these used 19 vCPU-hours."]}}